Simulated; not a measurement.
{"formula": "Y3RhPd2In2Sn", "space_group": "Amm2", "property": "optical response and colour of a metal", "method": {"name": "r²SCAN", "program": "dft", "known_error": "In our tests on 21 metals, its reflectance near 633 nm missed the measured one by 4 percentage points in the median, but by 19 to 28 in copper, TiN and AuAl₂, and in an earlier test by 38 in VN."}, "notes": ["The spectrum is that of independent particles, without local fields or spin–orbit coupling. The free electrons' damping isn't calculated, but taken as 0.1 eV. The transitions between bands are smeared by 0.1 eV, and their lifetimes, which would smooth peaks and dips, are left out.", "A reflectance is a flat surface's at normal incidence, and the colour is that of its mirror reflection in daylight. They and ε are means over polarisations. The film is free-standing and has that mean ε, and the sunlight is AM1.5G. The sphere is far smaller than the wavelength, and a value for a range is a mean over photon energy. The dip is the lowest clear local minimum from 390 to 750 nm, and its place is only rough.", "The lowest plasmon is taken as the first energy at which ε₁ rises through zero with an ε₂ under 2, or under 5 if that zero is sharp. The strongest peak of energy loss can lie far higher. Over 8 eV ε₁ often grazes zero, so the plasmon can be many eV wide, and another zero could have counted. Its energy hasn't been tested against measurement."], "structure": {"cell": {"a": 3.797, "b": 13.293, "c": 7.672}, "sites": [["Y", "2a", 0, 0, 0], ["Y", "4d", 0, 0.2014, 0.3955], ["Rh", "2a", 0, 0, 0.5891], ["Pd", "4e", 0.5, 0.1661, 0.0991], ["In", "4e", 0.5, 0.1294, 0.7279], ["Sn", "2b", 0.5, 0, 0.3391]], "relaxed_in": "r²SCAN", "starting_structure": "a calculated one from the Open Quantum Materials Database"}, "values": {"unscreened_plasma_energy_of_free_electrons_eV": 3.37, "least_unscreened_plasma_energy_over_polarisations_eV": 2.71, "polarisation_of_plasmon_and_onset": "along a", "lowest_plasmon_eV": 13.12, "interband_onset_eV": null, "reflectance_percent": {"450 nm": 47, "550 nm": 47, "633 nm": 47, "650 nm": 47}, "permittivity_at_633_nm": {"ε1": 5.0, "ε2": 17}, "dip_in_reflectance": {"wavelength_nm": 740, "reflectance_percent": 44}, "interband_ε2": {"0.5 eV": 33, "0.75 eV": 30, "1 eV": 28, "1.25 eV": 19, "1.5 eV": 17, "2 eV": 17, "3 eV": 13, "5 eV": 7.2}, "colour_CIELAB": {"L*": 75, "a*": -1, "b*": 0, "C*": 1}, "sunlight_absorbed_by_an_opaque_piece_percent": 48, "daylight_through_a_10_nm_film_percent": 26, "width_of_hyperbolic_range_eV": 0.0, "absorption_of_a_small_sphere_in_water_um2_per_um3": {"400 to 700 nm": 14, "700 to 1350 nm": 7.0}, "mean_interband_ε2_from_800_to_2500_nm": 25}, "ground_state": {"method": "r²SCAN", "program": "dft", "energy_above_hull_meV_per_atom": 6, "magnetic_order": "none"}, "notes_on_the_results": {"notes": ["The free electrons' plasma energy is 3.37 eV (4.3 along a, 2.9 along b and 2.7 along c). The plasmon is given for light polarised along a, where the crystal conducts best. That polarisation's ε₁ first rises through zero at 1.36 eV, but with an ε₂ of 16 that is too damped to count as a plasmon. The lowest zero that is sharp, or has little loss, is the plasmon at 13.12 eV.", "For light polarised along a, the ε₂ of the transitions between bands is already over 1 at 0.3 eV, the lowest energy that is looked at, so no onset is given. A clear window, in which it stays under 1 just above the plasmon, is looked for only where the plasmon lies under 5 eV.", "At 633 nm, depending on the polarisation, it reflects 46% along a, 50% along b and 46% along c, a contrast of 4 points.", "The absorption of a small sphere of it in water has no strong, clear peak between 0.5 and 5 eV, but rises to 78 μm² per μm³ by 5 eV. The sphere's plasmon needs ε₁ near −3.5 and a small ε₂.", "From 0.56 eV to 1.50 eV, ε₁ is negative for one polarisation and positive for another, and that is the widest of several such stretches. But to count as hyperbolic it has to be larger in size than ε₂ in both, and no such range is 0.05 eV wide. Within that stretch it comes nearest at 1.00 eV, where ε is −7.0 + 24i along a, 6.0 + 27i along b and −4.1 + 37i along c."]}, "run_times": {"this_property": ["r²SCAN single point with independent-particle optics (9 atoms, 360 k-points, 180-point k-mesh for the optics, 152 bands, k·p interpolation between the k-points): 2.2 min on 4 vCPUs (AMD EPYC)."]}}